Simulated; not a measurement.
{"kind": "the pinning of a ferroelectric domain wall by a point defect", "material": "HfO₂", "phase": "the polar orthorhombic phase (Pca2₁), with its long axis a, its polar and spacer layers of oxygen stacked along b, and its polar axis c. Its non-polar parent is taken as the cubic fluorite", "condition": "on its own relaxed lattice", "wall": "180° wall on (110), with the tetragonal pattern reversed and the polar layers in register", "domains": "B is A under the operation (a,b,−c) about a cation's site of the cubic fluorite. The tetragonal pattern is the oxygen columns' alternating shift along a.", "route": "As the wall moves, the threefold oxygens pass through the cations' plane, into the next tetrahedron along c.", "defect": "Y in place of Hf, with a charge of −1", "site": "at (0, 0, 0) of the non-polar parent's cell", "method": "Plane-wave PAW DFT at 0 K, with no applied field and no zero-point energy, in our DFT code, whose builds are named with the runs below. The main method is r²SCAN+rVV10, on whose forces the structures were relaxed. The periodic cell has 216 sites and two walls, and is 33 Å long. Its vectors are held at the clean cell's, midway through a step. The defect repeats every 8.8 Å along the wall, one to 73 Å², and every energy is for that area. A uniform background balances its charge, with no correction. Its images make a charged sheet, whose field can attract a wall that is more polarisable than a domain. One wall was put at 4 places, 3.6 Å apart. At each, the defect began on its own site, wherever the switching had carried that, and its diffusion wasn't searched. Deep in a domain the defect lies 10.0 Å or more from either wall. Each time DFT relaxed it, the learned potential PET-MAD then relaxed 11 shaken copies, and DFT tried the lowest other forms that it found, and those from the wall's other places, if any. PET-MAD also relaxed up to 12 starts each time with one nearby oxygen moved by about 1 Å. DFT tried up to three low forms from those, and any like forms from the other places, short of a hop, which lowered none of the structures. A wall's stated distance leaves out any slide or lean of under a fifth of a step. At its lowest place, the host's moves and any empty site count from a clean cell whose wall lies only about there, which can shift them by 0.1 Å or more. A climbing elastic band joins each place to the next. It began on the clean wall's path, and on another too where PET-MAD found a lower one from other orders of the moving rows. Those bands passed a lower form, which was relaxed as a further place, without shaken copies. Its band was split there, and the parts were relaxed again. So no one barrier is given for the step through the defect. The values in r²SCAN, PBEsol, LDA and HSE06 are single points on the main method's structures, stretched to each one's own lattice, which tend to agree better than separate relaxations would. Our DFT code's energies are on a shifted 2×2×1 k-mesh, at a cutoff of 540 eV (510 in HSE06). Its search for lower electronic states was on for each of those points, which were closed shells, without spin.", "numerical_checks": "For 55 cases in AlN, GaN and ZnO, a cell of 1.5 or 2 times the area, with longer columns, changed 54 bindings by 0.012 eV on average (7% of their mean size, and 0.15 eV at most, though some under 0.04 eV rose by half or more), and one by 0.22 eV, or 46% (GaN's N vacancy with a charge of +3, which took another form in the wider cell). But the barrier through the defect, less the clean wall's, fell in 46 of the 47 that have one, on average by about 100% of its mean size, and in nine enough to change its sign. For three defects in PbTiO₃, at 2.25 times the area, those two changes were 27% and 87%. For six at HfO₂'s Pbca wall, at twice the area, they were 7% and 104%, and for a charged vacancy the second changed sign. At another of HfO₂'s (010) walls three bindings fell by 8 to 38%, most for a charged vacancy that had held the wall partway through a step. So barriers, and such bindings, hold only for the cell that is named. Other walls of fluorites, and the niobates, hadn't been compared so. In 16 cases VASP's bindings on the same structures differed by 4% on average. Three times as many shaken copies changed none of 15 defects in AlN, HfO₂ and PbTiO₃ by over 1 meV, but shakes can miss a lower form altogether. Only fluorites can have had such starts, and the method says if they did. ", "series": ["The 180° wall on (110), with the tetragonal pattern reversed and the polar layers in register, moving so that the threefold oxygens pass through the cations' plane, into the next tetrahedron along c, in HfO₂, on its own relaxed lattice, with a defect at (0, 0, 0) of the non-polar parent's cell, in a supercell of 216 sites, changing the defect", "The 180° wall on (110), with the tetragonal pattern reversed and the polar layers in register, moving so that the threefold oxygens pass through the cations' plane, into the next tetrahedron along c, with Y in place of a cation, with a charge of −1, at (0, 0, 0) of the non-polar parent's cell, in a supercell of 216 sites, changing the crystal"], "lab_check": "No measured wall energy, barrier or binding energy was found for HfO₂ or ZrO₂, so these values are unchecked. Of the first twelve 180° walls calculated in Hf₀.₅Zr₀.₅O₂, the main method's lowest is the one that is locally Pbca, which is the one that has been imaged (PMC8814215). That is a weak test, since earlier calculations agree. A preprint's line scans find more La at two of HfO₂'s walls than in the domains (arXiv:2603.15041), and our mark, set beforehand, was that La paired with a vacancy binds by over 0.05 eV at more than half of the walls. It does so at four of the six that were calculated, one of them by only 0.07 eV, and the other two give no binding, since the vacancy hops. That too is weak, as it tests only a sign, and our rule for telling a hop was settled after those runs.", "doubts": ["Some of these results are doubtful; see the notes after them."], "frame": "The wall lies in the xy plane, with the domain A above it and B below, and a step moves it upwards, so that B grows. From the non-polar parent, A's cations are shifted against its anions towards +x, and B's towards −x, and at a 90° wall both towards +z as well. A row is a line of atoms along x.", "meanings": "The binding energy is how far the lowest of the wall's places lies below the defect deep in the domain that it prefers. It's about zero or negative for a defect that repels the wall. The highest climb is the largest rise from any place to a later one as the wall passes, where steps beyond those calculated are taken to have the clean barrier.", "binding_energy_eV": {"r²SCAN+rVV10": 0.049, "r²SCAN": 0.05, "PBEsol": 0.044, "LDA": 0.043, "HSE06": 0.049}, "energy_deep_in_B_less_that_deep_in_A_eV": {"r²SCAN+rVV10": -0.001, "r²SCAN": -0.001, "PBEsol": -0.001, "LDA": -0.001, "HSE06": -0.001}, "clean_wall's_barrier_eV": {"r²SCAN+rVV10": 0.264, "r²SCAN": 0.283, "PBEsol": 0.276, "LDA": 0.271, "HSE06": 0.308}, "highest_climb_to_pass_the_defect_upwards_and_downwards_eV": {"r²SCAN+rVV10": [0.368, 0.319], "r²SCAN": [0.407, 0.357], "PBEsol": [0.379, 0.334], "LDA": [0.359, 0.316], "HSE06": [0.438, 0.389]}, "agreement": "The methods agree on the sign of the defect's binding energy to the wall, and span 14% of the largest value. The methods agree on the sign of the highest climb to pass the defect, in the harder direction, less the clean wall's barrier, and span 32% of the largest value.", "as_the_wall_passes": {"states": ["defect deep in A", "wall 6.3 Å below the defect", "top of band 1", "wall 2.7 Å below the defect", "top of band 2", "wall 0.6 Å below the defect", "top of band 3", "wall 0.9 Å above the defect", "top of band 4", "wall 4.5 Å above the defect", "defect deep in B"], "energies_eV": {"r²SCAN+rVV10": [0.0, -0.05, 0.278, 0.086, 0.295, 0.067, 0.241, 0.157, 0.318, 0.025, -0.001], "r²SCAN": [0.0, -0.051, 0.302, 0.094, 0.337, 0.078, 0.267, 0.165, 0.356, 0.019, -0.001], "PBEsol": [0.0, -0.045, 0.293, 0.087, 0.314, 0.085, 0.254, 0.155, 0.334, 0.023, -0.001], "LDA": [0.0, -0.044, 0.286, 0.085, 0.286, 0.071, 0.242, 0.153, 0.316, 0.028, -0.001], "HSE06": [0.0, -0.05, 0.33, 0.098, 0.371, 0.085, 0.294, 0.169, 0.388, 0.013, -0.001]}}, "in_r²SCAN+rVV10": {"clean_wall_energy_mJ_per_m2": 171, "single_domain": {"lattice_Å": {"a": 5.231, "b": 5.018, "c": 5.043}, "change_of_polarisation_as_the_wall_passes_by_Berry_phases_µC_per_cm2": 136.1}, "deep_in_A": {"Y in place of Hf": {"distances_to_the_nearest_counter_ions_Å": [2.15, 2.21, 2.25, 2.28, 2.3, 2.32, 2.33, 3.2], "Bader_charge": 2.24}, "furthest_move_of_a_host_atom": "O, by 0.16 Å"}, "deep_in_B": {"Y in place of Hf": {"distances_to_the_nearest_counter_ions_Å": [2.15, 2.21, 2.25, 2.29, 2.3, 2.32, 2.33, 3.2], "Bader_charge": 2.24}, "furthest_move_of_a_host_atom": "O, by 0.16 Å"}, "at_the_lowest_of_the_wall's_places": {"Y in place of Hf": {"distances_to_the_nearest_counter_ions_Å": [2.17, 2.21, 2.24, 2.29, 2.3, 2.31, 2.33, 3.25], "Bader_charge": 2.24}, "furthest_move_of_a_host_atom": "O, by 0.16 Å"}}, "from_the_last_filled_level_to_the_first_empty_one_on_the_k-mesh_deep_in_A_deep_in_B_and_at_the_lowest_place_eV": {"about": "The charged sheet bends the bands across this cell, which can narrow these by 1 eV or more, and in a squat cell its images can widen them. So they're neither the crystal's gap nor a lone defect's level.", "r²SCAN+rVV10": [4.73, 4.71, 4.71], "HSE06": [5.83, 5.82, 5.81], "with_the_walls_and_no_defect": {"r²SCAN+rVV10": 4.99, "HSE06": 6.12}}, "structure_in_r²SCAN+rVV10": {"about": "The atoms within 3.9 Å of the defect at the lowest of the wall's places, in Å from it.", "atoms": ["Y 0.000 0.000 0.000", "O 0.743 0.651 -1.928", "O -1.313 -1.765 -0.239", "O 0.746 2.032 0.586", "O -1.989 1.087 -0.303", "O 1.305 -0.188 1.886", "O 1.305 -1.882 -0.328", "O -1.303 -0.070 1.930", "O -1.829 -0.339 -2.660", "O 3.194 1.040 -0.321", "Hf 2.519 1.637 1.624", "Hf -2.532 1.644 1.620", "Hf 2.524 -1.850 1.486", "Hf -2.519 -1.852 1.494", "Hf -0.012 -3.507 -0.071", "O 0.686 -2.900 1.864", "Hf 0.007 0.280 3.525", "O 0.647 -1.830 -3.035", "Hf -2.522 1.623 -2.145", "Hf 2.544 1.619 -2.153", "Hf 0.039 0.007 -3.714", "Hf 0.010 3.763 -0.068", "Hf -2.518 -2.140 -1.991", "Hf 2.525 -2.141 -1.997"]}, "notes_on_the_results": {"doubts": ["The clean barrier in this cell is 20% above that of the same wall in its narrowest cell, for equal areas."]}, "run_times": ["r²SCAN+rVV10 relaxation of the unit cell in our DFT code, with starts or steps proposed by the learned potential PET-MAD, and its Berry phases (12 atoms): 73 s on 8 vCPUs (AMD EPYC).", "r²SCAN+rVV10 relaxations and elastic bands of a clean wall in our DFT code, with starts or steps proposed by the learned potential PET-MAD (108 atoms): 3,180 s on 8 vCPUs (AMD EPYC).", "r²SCAN+rVV10 single points in our DFT code, with a search for lower electronic states, 3 runs (108 to 216 atoms): 333 to 3,702 s each on 16 vCPUs (AMD EPYC).", "r²SCAN+rVV10 relaxations and elastic bands of the clean wall in the defect's cell, in our DFT code, with starts or steps proposed by the learned potential PET-MAD (216 atoms): 3,524 s on 32 vCPUs (AMD EPYC).", "r²SCAN+rVV10 relaxations of the defect with the wall at one place, in our DFT code, with starts or steps proposed by the learned potential PET-MAD, 7 runs (216 atoms): 210 to 604 s each on 16 vCPUs (AMD EPYC, AMD EPYC 9755, AMD EPYC 9R45, Intel Xeon).", "r²SCAN+rVV10 relaxations in our DFT code, where the defect's forms at the wall's places differed, from each other's, 2 runs (216 atoms): 3 to 766 s each on 16 vCPUs (AMD EPYC, AMD EPYC 9R45).", "a search by the learned potential PET-MAD for forms of the defect with one anion moved far, and r²SCAN+rVV10 relaxations in our DFT code of any low ones, 6 runs: 108 to 139 s each on 16 vCPUs (AMD EPYC, Intel Xeon).", "r²SCAN+rVV10 elastic bands of one step of the wall, in our DFT code, with starts or steps proposed by the learned potential PET-MAD, 3 runs (216 atoms): 2,287 to 6,313 s each on 16 vCPUs (AMD EPYC, Intel Xeon).", "r²SCAN+rVV10 elastic band in our DFT code, repeated with more images, with starts or steps proposed by the learned potential PET-MAD, 2 runs (216 atoms): 1,218 to 2,947 s each on 16 vCPUs (AMD EPYC, Intel Xeon).", "r²SCAN relaxation of the unit cell in our DFT code, with starts or steps proposed by the learned potential PET-MAD, and its Berry phases (12 atoms): 61 s on 8 vCPUs (AMD EPYC).", "r²SCAN single points in our DFT code, with a search for lower electronic states, 2 runs (216 atoms): 2,566 to 3,599 s each on 16 vCPUs (AMD EPYC, Intel Xeon).", "PBEsol relaxation of the unit cell in our DFT code, with starts or steps proposed by the learned potential PET-MAD, and its Berry phases (12 atoms): 63 s on 8 vCPUs (AMD EPYC).", "PBEsol single points in our DFT code, with a search for lower electronic states, 2 runs (216 atoms): 855 to 1,467 s each on 16 vCPUs (Intel Xeon).", "LDA relaxation of the unit cell in our DFT code, with starts or steps proposed by the learned potential PET-MAD, and its Berry phases (12 atoms): 55 s on 8 vCPUs (AMD EPYC).", "LDA single points in our DFT code, with a search for lower electronic states, 2 runs (216 atoms): 554 to 1,364 s each on 16 vCPUs (Intel Xeon).", "HSE06 relaxation of the unit cell in our DFT code, with starts or steps proposed by the learned potential PET-MAD (12 atoms): 63 s on 8 vCPUs (AMD EPYC).", "HSE06 single points in our DFT code, with a search for lower electronic states, 2 runs (216 atoms): 174 to 374 s each on one H100."]}